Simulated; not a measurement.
{"formula": "Y2RhAuIn4", "space_group": "Amm2", "property": "electric field gradients and quadrupole couplings", "method": {"name": "r²SCAN", "program": "dft", "known_error": "These runs use's own PAW data, which differ from the ground state's."}, "notes": ["The gradients are for atoms at rest. Vzz is the tensor's principal value of largest size. A coupling is the size of eQVzz/h, for the isotope's tabulated quadrupole moment Q (Stone, IAEA, INDC(NDS)-0833, 2021). A site's number counts its element's sites in the structure's order.", "Spin–orbit coupling is left out, which can move the gradients at and beside Au and In. In our tests it moved some heavy elements' by next to nothing, and Bi's in Bi₂Se₃ by over half."], "caution": "Some of these results are doubtful; see the notes after them.", "values": {"sites": {"Y1": {"Vzz_1e21_V_per_m2": 7.62, "asymmetry": 0.94}, "Y2": {"Vzz_1e21_V_per_m2": 4.22, "asymmetry": 0.98}, "Rh": {"Vzz_1e21_V_per_m2": 4.05, "asymmetry": 0.52}, "Au": {"Vzz_1e21_V_per_m2": 13.6, "asymmetry": 0.41, "Vzz_axis": "along a", "isotope": "197Au", "quadrupole_coupling_size_MHz": 180, "highest_NQR_line_MHz": 92.6}, "In1": {"Vzz_1e21_V_per_m2": 11.1, "asymmetry": 0.49, "isotope": "115In", "quadrupole_coupling_size_MHz": 207, "highest_NQR_line_MHz": 33.8}, "In2": {"Vzz_1e21_V_per_m2": -5.48, "asymmetry": 0.98, "isotope": "115In", "quadrupole_coupling_size_MHz": 102, "highest_NQR_line_MHz": 15.7}}}, "structure": {"cell": {"a": 7.51, "b": 4.47, "c": 10.598}, "sites": [["Y", "2a", 0, 0, 0], ["Y", "2b", 0.5, 0, 0.1476], ["Rh", "2a", 0, 0, 0.2814], ["Au", "2b", 0.5, 0, 0.8602], ["In", "4c", 0.1949, 0, 0.7081], ["In", "4c", 0.2931, 0, 0.4341]], "relaxed_in": "r²SCAN", "starting_structure": "a calculated one from the Open Quantum Materials Database"}, "ground_state": {"method": "r²SCAN", "program": "dft", "energy_above_hull_meV_per_atom": 33, "magnetic_order": "none"}, "notes_on_the_results": {"notes": ["By Löwdin's projections in the DFT code, Au's d orbitals hold 9.56 electrons, and dxy + dx²−y² − (dxz + dyz)/2 − dz² is 0.00, with z along the axis of Vzz. These counts move charge from anions to cations, so they compare only between sites with like neighbours, and to about 0.03 electron. A positive imbalance makes Vzz more positive, but uneven p orbitals, which aren't counted, often outweigh it.", "The gradient at Au is less sure than the known error says. Those of linear gold(I) were 11 to 38% too small, and those of square-planar gold(III) up to 1.9 mm/s off, most of all where the measured one is near zero.", "At Y1, Y2, Rh, In1 and In2, a coarser mesh of k-points may change the gradient by up to a quarter, or by 0.04 × 10²¹ V/m² where it is small.", "Where the asymmetry is near 1, Vzz's sign and axis say little."]}, "run_times": {"this_property": ["r²SCAN single point with electric field gradients (8 atoms, 2,240 k-points): 86 s on 4 vCPUs (Intel Xeon).", "r²SCAN single point with electric field gradients on a coarser k-mesh as a check (8 atoms, 1,080 k-points): 49 s on 4 vCPUs (Intel Xeon).", "r²SCAN single point (8 atoms, 540 k-points): 49 s on 4 vCPUs (AMD EPYC).", "Together these used 12 vCPU-minutes."]}}